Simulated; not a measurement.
{"formula": "BaCa4Ag2", "space_group": "P2_1/m", "property": "electric field gradients and quadrupole couplings", "method": {"name": "r²SCAN", "program": "dft", "known_error": "In our tests on 74 crystals, none a known magnet or with a U, 83 quadrupole couplings lay typically 10% from the measured ones, but small ones can be far off, and in four salts with nearly degenerate d orbitals Fe's Mössbauer splittings were mostly 1.6 to 3 times too large."}, "notes": ["The gradients are for atoms at rest. Vzz is the tensor's principal value of largest size. A coupling is the size of eQVzz/h, for the isotope's tabulated quadrupole moment Q (Stone, IAEA, INDC(NDS)-0833, 2021). A site's number counts its element's sites in the structure's order.", "The gradients are those of the magnetic state, whose order, uneven filling of the orbitals or slight distortion can give a site a gradient or an asymmetry that the structure's symmetry forbids. Where it makes a site's atoms differ, the largest is given. An NQR line leaves out the hyperfine field of that order, which would split it."], "caution": "The crystal's structure or ground state is in some doubt; see the notes after the results.", "values": {"sites": {"Ba": {"Vzz_1e21_V_per_m2": 3.26, "asymmetry": 0.6, "Vzz_axis": "at 74° to its shortest bond (to Ag)", "isotope": "137Ba", "quadrupole_coupling_size_MHz": 18.6, "highest_NQR_line_MHz": 9.85}, "Ca1": {"Vzz_1e21_V_per_m2": 1.03, "asymmetry": 0.38, "isotope": "43Ca", "quadrupole_coupling_size_MHz": 1.01, "highest_NQR_line_MHz": 0.214}, "Ca2": {"Vzz_1e21_V_per_m2": -2.0, "asymmetry": 0.06, "isotope": "43Ca", "quadrupole_coupling_size_MHz": 1.97, "highest_NQR_line_MHz": 0.422}, "Ca3": {"Vzz_1e21_V_per_m2": 0.96, "asymmetry": 0.78, "isotope": "43Ca", "quadrupole_coupling_size_MHz": 0.943, "highest_NQR_line_MHz": 0.189}, "Ag1": {"Vzz_1e21_V_per_m2": 5.7, "asymmetry": 0.18}, "Ag2": {"Vzz_1e21_V_per_m2": -4.15, "asymmetry": 0.5}}}, "structure": {"cell": {"a": 8.488, "b": 6.994, "c": 9.113, "beta": 112.31}, "sites": [["Ba", "2e", 0.0051, 0.25, 0.3489], ["Ca", "2e", 0.3464, 0.25, 0.7711], ["Ca", "2e", 0.6052, 0.25, 0.4839], ["Ca", "4f", 0.2446, 0.0004, 0.0814], ["Ag", "2e", 0.5826, 0.25, 0.127], ["Ag", "2e", 0.9829, 0.25, 0.7841]], "relaxed_in": "r²SCAN", "starting_structure": "a calculated one from the Alexandria database"}, "ground_state": {"method": "r²SCAN", "program": "dft", "energy_above_hull_meV_per_atom": 47, "magnetic_order": "ferromagnetic", "kind_of_order_is_decided_in_this_method": false}, "notes_on_the_results": {"notes": ["At Ca1, Ca2, Ca3, Ag1 and Ag2, a coarser mesh of k-points may change the gradient by up to a quarter, or by 0.04 × 10²¹ V/m² where it is small.", "The remaining notes are on the crystal's structure and ground state.", "The magnetic order is undecided, since no order with opposed spins was tried. DFT often gives a metal weak moments that the real one lacks, so this one's may not be real."]}, "run_times": {"this_property": ["r²SCAN single point with electric field gradients, 2 runs (14 atoms, spin-polarised): 96 s (392 k-points) and 3.0 min (180 k-points) on 16 vCPUs."]}}